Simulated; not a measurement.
{"formula": "C6H4BF3N2Se", "space_group": "P-1", "property": "refractive index and optical absorption", "method": {"name": "r²SCAN+rVV10 by independent particles, moved to HSE06's gap, without excitons, local fields, phonons or spin–orbit coupling", "program": "dft", "known_error": "In our tests on three crystals of molecules or rare-gas atoms the refractive index was 6 to 9% too high, partly because their relaxed cells are denser than the measured ones."}, "notes": ["Local fields, which are strong in a molecule or a molecular ion, would lower the index most along its bonds, and can halve the birefringence.", "The onsets rest on HSE06's gap, which is too narrow in such crystals, and leave out excitons, which lower a real edge and so take back much of that error, or reverse it. In our two tests, that gap lay 0.3 and 0.4 eV above the measured edge of absorption.", "Coordinates of k are in the reciprocal axes of the conventional cell.", "The remaining notes are on the crystal's structure and ground state.", "In a crystal of molecules, the gap in r²SCAN+rVV10 was typically 35 to 45% narrower than by G₀W₀ in our tests."], "structure": {"cell": {"a": 6.197, "b": 7.991, "c": 8.552, "alpha": 97.97, "beta": 107.63, "gamma": 104.06}, "sites": [["C", "2i", 0.0346, 0.33, 0.3277], ["C", "2i", 0.0832, 0.676, 0.8442], ["C", "2i", 0.0976, 0.7552, 0.5768], ["C", "2i", 0.3218, 0.7604, 0.9131], ["C", "2i", 0.344, 0.8413, 0.6519], ["C", "2i", 0.4516, 0.8411, 0.8172], ["H", "2i", 0.017, 0.3841, 0.0835], ["H", "2i", 0.3586, 0.0968, 0.1227], ["H", "2i", 0.416, 0.7672, 0.044], ["H", "2i", 0.444, 0.9029, 0.5803], ["B", "2i", 0.0375, 0.8121, 0.2726], ["N", "2i", 0.0381, 0.26, 0.5818], ["N", "2i", 0.2649, 0.4099, 0.4111], ["Se", "2i", 0.3439, 0.3828, 0.6207], ["F", "2i", 0.1335, 0.9945, 0.325], ["F", "2i", 0.1702, 0.2389, 0.8672], ["F", "2i", 0.2042, 0.7351, 0.2445]], "relaxed_in": "r²SCAN+rVV10", "starting_structure": "a measured one from the Crystallography Open Database"}, "values": {"refractive_index_at_long_wavelengths": 1.91, "electronic_permittivity": 3.64, "refractive_index_at_589_nm": 2.06, "refractive_index_at_589_nm_by_polarisation": {"at 25° from b": 1.53, "at 33° from c": 2.02, "at 52° from a": 2.5}, "birefringence_at_long_wavelengths": 0.736, "birefringence_at_589_nm": 0.969, "abbe_number": 6.0, "onset_of_direct_absorption_at_1_per_μm_eV": 2.89, "onset_above_band_gap_eV": 0.2, "onset_of_direct_absorption_at_10_per_μm_eV": 3.11, "direct_absorption_at_589_nm_per_μm": 0, "efficiency_of_an_ideal_solar_cell_0.5_μm_thick_by_direct_absorption_percent": 5.7}, "ground_state": {"method": "r²SCAN+rVV10", "program": "dft", "energy_above_hull_meV_per_atom": 264, "magnetic_order": "none"}, "notes_on_the_results": {"notes": ["Every transition is moved up by 0.65 eV, which makes the least direct gap 2.80 eV, as in HSE06. The band gap in HSE06 is 2.69 eV, and without phonons nothing is absorbed between the two.", "The transition across r²SCAN+rVV10's least direct gap, at the zone-boundary point k = (−0.5, 0.5, 0.5), is forbidden or nearly so: its Kane energy 2|p|²/m is under 0.01 eV. The first transition at that point whose mean Kane energy is 1 eV or more lies 0.74 eV higher.", "Some polarisation reaches 1 per μm at 2.85 eV, and at 3.16 eV all of them do, a spread of 0.31 eV. The first polarisation lies at 31° from a and the last at 23° from b, 82° apart.", "Up to 10 eV, the mean ε₂, smoothed by 0.1 eV, has 6 peaks, of which the lowest in energy and the most prominent are 6.3 at 3.6 eV, 3.3 at 6.4 eV, 2.1 at 7.4 eV and 2.7 at 8.6 eV.", "Sunlight (AM1.5G) offers 4.1 mA/cm² above the band gap of 2.69 eV, of which a film 500 nm thick on a mirror, with no reflection at its front, absorbs 2.6 by direct transitions. With only the radiative loss of a perfect absorber with that gap, a film's efficiency would be 5.7%."]}, "run_times": {"this_property": ["HSE06 single point with band energies (34 atoms, 36 k-points, bands at 6 k-points): 24 s on 32 vCPUs (AMD EPYC).", "r²SCAN+rVV10 single point with independent-particle optics (34 atoms, 60 k-points, 167 bands, k·p interpolation between the k-points): 33 s on 16 vCPUs (AMD EPYC).", "r²SCAN+rVV10 single point with independent-particle optics (34 atoms, 60 k-points, 1 k-point for the optics, 46 empty bands): 22 s on 16 vCPUs (AMD EPYC).", "Together these used 27 vCPU-minutes."]}}